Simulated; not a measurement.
{"formula": "NaHgUBr6", "space_group": "P-31c", "property": "magnetic ground state among collinear orders", "method": {"name": "r²SCAN+rVV10", "program": "dft", "known_error": "On compounds of Ce, Yb and the actinides in our tests, it told rightly whether a magnet has a net moment or is an antiferromagnet in 29 of 41, and gave moments to 30 of 43 that have no magnetic order. Its competing phases and elements may have used any of our builds. Put on one zero, their energies agreed within 0.13 meV per atom in nine of ten, but about one magnetic run in fifty ended in another state."}, "notes": ["The moments are spins alone, and a site's is that within a sphere whose radius is about 0.4 of its atom's shortest bond.", "The values with spin–orbit coupling rest on a further run, with no atom moved and the spins started along c. All the others leave it out. A small change in an actinide's spin doesn't show that the coupling matters little.", "A partly filled 5f shell has several states in r²SCAN, and a calculation can end in one that is up to 0.1 eV per atom above the lowest, with another gap and another ranking of the magnetic orders.", "The moments on uranium are the spins alone, without the orbital moment, which opposes the spin and is usually as large or larger. The real moments on uranium, and their order, may be quite different, or they may vanish.", "r²SCAN puts the filled 5f levels of uranium too high and the empty ones too low, so the real gap may be much wider than r²SCAN's, as it was by 1.5 to 2 eV in our tests of three dioxides."], "caution": "Some of these results are doubtful; see the notes after them.", "structure": {"cell": {"a": 7.314, "c": 13.78}, "sites": [["Na", "2c", "1/3", "2/3", 0.25], ["Hg", "2b", 0, 0, 0], ["U", "2d", "2/3", "1/3", 0.25], ["Br", "12i", 0.0239, 0.3717, 0.635]], "relaxed_in": "r²SCAN+rVV10", "starting_structure": "a calculated one from the Alexandria database"}, "values": {"magnetic_order": "antiferromagnetic", "kind_of_order_is_decided_in_this_method": true, "net_moment_μB_per_formula_unit": 0.0, "site_moments_μB": {"U": [1.49, -1.49], "Br": [0.05, -0.05]}, "with_spin_orbit": {"sizes_of_spin_moments_μB": {"U": 1.32}}, "without_it_on_the_same_k_points": {"sizes_of_spin_moments_μB": {"U": 1.49}}}, "ground_state": {"method": "r²SCAN+rVV10", "program": "dft", "energy_above_hull_meV_per_atom": 115}, "notes_on_the_results": {"notes": ["By their coarse meshes of k-points, the list's energies can be several meV off.", "The crystal's relaxation moved far from the starting structure.", "The crystal's strongest bonds, judged by their lengths, formed layers before its relaxation, and now form a three-dimensional network.", "Spins are opposed in 2/3 of the U–U pairs at 7.31 Å and in 1/3 at 8.08 Å. The spins form (100) layers 2.1 to 4.2 Å apart, two up and two down.", "This is the lowest state found from 19 collinear starts. The list's distances and energies, per U, are from rougher runs with fewer k-points, on one structure close to the final one. With the two compared states relaxed and with the full k-points, this state lies 15.8 meV per U below parallel spins. The list leaves out further states, from −9.5 up.", "In its magnetic order, a distortion strains the crystal by up to 0.3% and shifts atoms by up to 0.02 Å, which is averaged out in the structure that is given.", "The ground state's band edges weren't searched for again with spin–orbit coupling, so its gap with that may be too wide."]}}